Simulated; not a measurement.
{"formula": "Gd6CrSi2S14", "space_group": "P1", "property": "Mössbauer parameters", "of": {"nucleus": "155Gd"}, "method": {"name": "r²SCAN", "program": "dft", "known_error": "In our tests its isomer shifts missed 17 measured ones by 0.02 mm/s on average, of a range of 0.7."}, "notes": ["The parameters are for atoms at rest. Velocities are for the γ ray of 86.5 keV. The coupling is eQVzz, for the ground level's tabulated quadrupole moment Q of +1270 mb (Stone, IAEA, INDC(NDS)-0833, 2021). A site's number counts its element's sites in the structure's order.", "The isomer shift is against a source in SmPd₃, from the density at the nucleus by a straight line that is fitted to the measured shifts of 17 sites. Thirteen of those sites are in closely related silicides, and none is in an oxide. In our tests on three metals, Vzz was 0.4 to 1.6 times the measured one.", "Spin–orbit coupling is left out, which can move the gradients at and beside Gd. In our tests it moved some heavy elements' by next to nothing, and Bi's in Bi₂Se₃ by over half.", "The gradients are those of the magnetic state, whose order, uneven filling of the orbitals or slight distortion can give a site a gradient or an asymmetry that the structure's symmetry forbids.", "Where the asymmetry is near 1, the signs and Vzz's axis say little.", "The remaining notes are on the crystal's structure and ground state.", "r²SCAN can choose the wrong magnetic order, or give one to a crystal that really has none."], "caution": "The crystal's structure or ground state is in some doubt; see the notes after the results.", "values": {"sites": {"Gd1": {"isomer_shift_mm_per_s": 0.61, "quadrupole_coupling_mm_per_s": 5.54, "Vzz_1e21_V_per_m2": 12.6, "asymmetry": 0.98}, "Gd2": {"isomer_shift_mm_per_s": 0.6, "quadrupole_coupling_mm_per_s": -5.69, "Vzz_1e21_V_per_m2": -12.9, "asymmetry": 0.67, "Vzz_axis": "at 48° to its shortest bond (to S)"}, "Gd3": {"isomer_shift_mm_per_s": 0.61, "quadrupole_coupling_mm_per_s": -4.88, "Vzz_1e21_V_per_m2": -11.1, "asymmetry": 0.86, "Vzz_axis": "at 48° to its shortest bond (to S)"}, "Gd4": {"isomer_shift_mm_per_s": 0.62, "quadrupole_coupling_mm_per_s": 4.58, "Vzz_1e21_V_per_m2": 10.4, "asymmetry": 0.76, "Vzz_axis": "at 58° to its shortest bond (to S)"}, "Gd5": {"isomer_shift_mm_per_s": 0.6, "quadrupole_coupling_mm_per_s": -4.57, "Vzz_1e21_V_per_m2": -10.4, "asymmetry": 0.81, "Vzz_axis": "at 45° to its shortest bond (to S)"}, "Gd6": {"isomer_shift_mm_per_s": 0.61, "quadrupole_coupling_mm_per_s": -4.6, "Vzz_1e21_V_per_m2": -10.4, "asymmetry": 0.8, "Vzz_axis": "at 37° to its shortest bond (to S)"}}, "mean_isomer_shift_mm_per_s": 0.61}, "structure": {"cell": {"a": 5.679, "b": 9.876, "c": 9.969, "alpha": 119.41, "beta": 90.36, "gamma": 90.02}, "sites": [["Gd", "1a", 0, 0, 0], ["Gd", "1a", 0.0018, 0.5193, 0.1018], ["Gd", "1a", 0.0045, 0.41, 0.5095], ["Gd", "1a", 0.5039, 0.2888, 0.7445], ["Gd", "1a", 0.5055, 0.8745, 0.2325], ["Gd", "1a", 0.5072, 0.7675, 0.6424], ["Cr", "1a", 0.23, 0.6428, 0.8695], ["Si", "1a", 0.0946, 0.9754, 0.5389], ["Si", "1a", 0.5874, 0.3118, 0.2038], ["S", "1a", 0.2189, 0.3091, 0.2021], ["S", "1a", 0.2398, 0.1219, 0.4591], ["S", "1a", 0.2399, 0.7502, 0.3965], ["S", "1a", 0.2409, 0.0559, 0.7627], ["S", "1a", 0.4628, 0.8838, 0.9602], ["S", "1a", 0.4636, 0.5569, 0.0249], ["S", "1a", 0.4798, 0.4786, 0.6141], ["S", "1a", 0.7258, 0.978, 0.5417], ["S", "1a", 0.7321, 0.2314, 0.98], ["S", "1a", 0.7346, 0.1636, 0.2811], ["S", "1a", 0.735, 0.5372, 0.3465], ["S", "1a", 0.98, 0.8091, 0.1286], ["S", "1a", 0.9964, 0.7269, 0.7141], ["S", "1a", 0.9986, 0.4016, 0.786]], "relaxed_in": "r²SCAN", "starting_structure": "a guess, made by putting other elements into another crystal's structure, and relaxing or resizing it with learned potentials"}, "ground_state": {"method": "r²SCAN", "program": "dft", "energy_above_hull_meV_per_atom": 0, "magnetic_order": "antiferromagnetic"}, "notes_on_the_results": {"notes": ["At Gd1 the asymmetry is so near 1 that the quadrupole coupling and Vzz have no sign.", "No hyperfine field is given, since in our tests at Eu and Gd its contact part was 3 to 8 times the whole measured field.", "The remaining notes are on the crystal's structure and ground state.", "The crystal's relaxation began in space group P3 with 23 atoms in the primitive cell, and didn't keep that symmetry.", "Without a U, the gap in r²SCAN of a compound with moments on an open d shell can be several times too narrow."]}, "run_times": {"this_property": ["r²SCAN single point with electric field gradients (46 atoms, 64 k-points, spin-polarised): 27 min on 16 vCPUs (Intel Xeon)."]}}